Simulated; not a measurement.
{"formula": "Sc4N2S3", "space_group": "C2/m", "property": "large polarons", "method": {"name": "r²SCAN, by Fröhlich's model and Feynman's solution of it, from the band masses, the Born charges and the vibrations at Γ", "program": "dft", "known_error": "In our tests on six simple semiconductors and halides, the electrons' coupling lay within 20% of the value that follows from measurements in five (listed by Devreese, arXiv:cond-mat/0004497) and was half of it in CuCl (whose measured phonon we took from memory), and holes, edges of d or f bands and compounds of Pb, Bi or Po weren't tested."}, "notes": ["Masses are in electron masses, at the polar phonons' energy from each band edge, and α is the Fröhlich coupling. The model leaves out short-range forces, which can trap a carrier whatever its α.", "Here k is in the reciprocal vectors of the cell that is given.", "The remaining notes are on the crystal's structure and ground state.", "The gap in r²SCAN is typically 20 to 30% too narrow, by our tests."], "structure": {"cell": {"a": 12.094, "b": 3.582, "c": 9.165, "beta": 127.75}, "sites": [["Sc", "4i", 0.2345, 0, 0.3511], ["Sc", "4i", 0.4386, 0, 0.1515], ["N", "4i", 0.3597, 0, 0.6346], ["S", "2a", 0, 0, 0], ["S", "4i", 0.1741, 0, 0.7803]], "relaxed_in": "r²SCAN", "starting_structure": "a calculated one from the Materials Project"}, "values": {"electron_frohlich_coupling": 1.78, "electron_polaron_binding_meV": 108, "electron_polaron_mass_m_e": 2.0, "hole_frohlich_coupling": 1.27, "hole_polaron_binding_meV": 76, "hole_polaron_mass_m_e": 0.96, "mean_longitudinal_polar_phonon_meV": 59}, "ground_state": {"method": "r²SCAN", "program": "dft", "energy_above_hull_meV_per_atom": 43, "magnetic_order": "none"}, "notes_on_the_results": {"notes": ["ε∞ is 6.93 and ε₀ is 17.6, and 1/ε∞ − 1/ε₀, as a mean over directions, is 0.0871. The longitudinal polar modes that screen most lie between 36 and 94 meV.", "Electrons, at a point near k = (0.8, 0, −0.8): the conductivity mass is 1.2, and α uses ⟨√m⟩² = 1.7. Summed over the polar modes, α is 1.78, and with a mean phonon of 59 meV the length √(ħ/2mω) is 6.1 Å. The polaron is bound by 108 meV, and its mass is 2.0. With the band's anisotropy, the coupling adds to the polaron's mass, to first order, as α = 2.58 would in a round band. By direction and band, the masses run from about 0.53 to 15 or more, so one mass stands for them only roughly. The band is no ellipsoid, and by a rough estimate its warping could change the polaron's mass by a tenth to a fifth. At the zone-boundary point k = (1, 0, −0.5) the conduction bands are within 0.03 eV of this edge, which a parabola with that conductivity mass wouldn't be, so the electrons' values are rough.", "Holes, at the zone-boundary point k = (1, 0, −0.5): the conductivity mass is 0.70, and α uses ⟨√m⟩² = 0.89. Summed over the polar modes, α is 1.27, and with a mean phonon of 59 meV the length √(ħ/2mω) is 8.5 Å. The polaron is bound by 76.0 meV, and its mass is 0.96. With the band's anisotropy, the coupling adds to the polaron's mass, to first order, as α = 1.72 would in a round band. By direction and band, the masses run from about 0.30 to 3.8 or more, so one mass stands for them only roughly.", "Each band within 0.12 eV of an edge is calculated out to 0.4 Å⁻¹ from it, and interpolated smoothly between the calculated directions. The conductivity mass is from the carriers' mean squared speed in those bands, by Boltzmann's weights. Their kT is set to two fifths of the phonons' energy, so that a parabolic band's current would be carried at that energy.", "For the coupling and the range of masses, a band is taken as a parabola in each direction, which understates α and the polaron's mass where it flattens further out. Where it doesn't reach the phonons' energy, the parabola is fitted where it comes nearest to that, and is rough. In the coupling, a split-off band counts by its Boltzmann factor at 300 K, or is left out if it's over 0.04 eV away and flat in some direction. A polaron's mass is the conductivity mass times the factor that Feynman's whole solution gives for the ellipsoid that best fits its band."]}, "run_times": {"this_property": ["r²SCAN DFPT Γ-point phonons, permittivity and Born charges with their ground state (9 atoms, 108 k-points, further k-points of its own for the field's response): 28 s on 16 vCPUs (Intel Xeon).", "r²SCAN single point with band energies (9 atoms, 81 k-points, bands at 196 k-points): 7 s on 16 vCPUs (Intel Xeon).", "r²SCAN single point with band energies, 2 runs (9 atoms, 81 k-points): 4 s (bands at 10 k-points) and 7 s (bands at 105 k-points) on 4 vCPUs (AMD EPYC).", "r²SCAN single point with band energies (9 atoms, 81 k-points, bands at 197 k-points): 37 s on 4 vCPUs (Intel Xeon).", "Together these used 13 vCPU-minutes."]}}